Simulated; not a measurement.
{"formula": "BaTe", "space_group": "Fm-3m", "property": "point defect", "of": {"defect": "Sr on Ba's site"}, "method": {"name": "r²SCAN+rVV10 supercell at one k-point, searched from several starting structures in PBEsol, corrected for its size, and set against HSE06's band edges", "program": "VASP 6.6.1, with our DFT code for the band edges and the permittivity, and pydefect 0.10.1 for the correction", "known_error": "This sort of defect wasn't checked systematically, but donors' levels deeper than 0.1 eV were 0.4 eV from measured ones on average, and anion vacancies' 0.6 eV; formation energies were 0.5 eV off for Schottky and Frenkel pairs, nearly all in halides, and a like calculation of neutral oxygen vacancies was 0.8 eV off."}, "notes": ["Charges from +2 to −2 were calculated, in a supercell of 54 atoms whose images lie 14.9 Å apart. There, at one mean-value k-point, away from Γ, VASP relaxed 16 defect structures with PBEsol, and then, with r²SCAN+rVV10, the best at each charge that the defect held. A relaxation stops, often at its first step in the second functional, once it is predicted to gain under 4 meV more in the first or 8 meV in the second, and that gain is counted. One that runs out of steps may have up to 50 meV left. The size correction (after Kumagai and Oba) uses a static permittivity of 11.1.", "An electron that might trap itself beside it wasn't sought. Only the nearest neighbours are listed, so longer bonds may be left out.", "The remaining notes are on the crystal's structure and ground state.", "The gap in r²SCAN+rVV10 is typically 20 to 30% too narrow, by our tests.", "With spin–orbit coupling a gap in r²SCAN+rVV10 is usually too narrow, so it needn't be nearer the real one than the gap without."], "structure": {"cell": {"a": 7.016}, "sites": [["Ba", "4a", 0, 0, 0], ["Te", "4b", 0.5, 0.5, 0.5]], "relaxed_in": "r²SCAN+rVV10", "starting_structure": "a measured one from the Crystallography Open Database"}, "values": {"host_band_gap_eV": 2.3, "stable_charges": [0], "transition_levels": [], "formation_energy_with_fermi_level_at_valence_band_top_eV": {"+2": 1.0, "0": 0.01}, "formation_energy_with_fermi_level_in_mid_gap_eV": 0.01, "growth_for_these_energies": {"favours_the_defect": "most", "chemical_potentials_from_elements_at_0_K_eV": {"Sr": 0.0, "Ba": -0.15}, "in_equilibrium_with": ["solid SrTe from the Materials Project"]}}, "ground_state": {"method": "r²SCAN+rVV10", "program": "our DFT code", "energy_above_hull_meV_per_atom": 0, "magnetic_order": "none"}, "notes_on_the_results": {"notes": ["Aligned by the mean electrostatic potential, HSE06's valence-band top lies 0.26 eV below r²SCAN+rVV10's, and its conduction-band bottom 0.21 eV above r²SCAN+rVV10's, whose gap is 1.84 eV with the supercell's settings. These values leave out spin–orbit coupling, which narrows the ground state's gap by 0.26 eV. Unless it is said below, a deep level stays put while those edges move, so its depth changes by that edge's shift.", "The defect is neutral at every Fermi level, with no level in the gap. No positive state was found to be stable in the gap (though the crossing (+2/0) lies only 0.50 eV inside the valence band).", "At a charge of 0, it has 6 Te at 3.43 Å, where Ba had 6 Te at 3.51 Å."]}, "run_times": {"this_property": ["Our DFT code, r²SCAN single point, 2 runs (2 atoms): 5 s (5×5×5 k-mesh) and 5 s (432 k-points) on 4 vCPUs (AMD EPYC).", "Our DFT code, r²SCAN single point with band energies, 4 runs (2 atoms): from 3 s (5×5×5 k-mesh, bands at 12 k-points) to 5 s (6×6×6 k-mesh, bands at 4 k-points) on 4 vCPUs, summing to 16 s.", "Our DFT code, HSE06 single point with band energies (2 atoms, 5×5×5 k-mesh, bands at 1 k-point): 9 s on 16 vCPUs (AMD EPYC).", "Our DFT code, r²SCAN DFPT Γ-point phonons, permittivity and Born charges with their ground state (2 atoms, 6×6×6 k-mesh, further k-points of its own for the field's response): 11 s on 4 vCPUs (Intel Xeon 6975P-C).", "pydefect, finite-size charge corrections, 14 runs: 2 to 4 s each on 4 vCPUs (Intel Xeon), summing to 44 s.", "Its runs, timed or not, include those on the perfect crystal, and any on an element, but not those behind its hull of competing phases."]}}